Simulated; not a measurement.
{"formula": "LuNiGa4", "space_group": "Cmcm", "property": "Bader charges", "method": {"name": "r²SCAN, with Bader's analysis of the density", "program": "our DFT code", "known_error": "In our tests on over 100 crystals, our DFT code's and VASP's mean charges of an element differed by 0.01 e in the median, and by about 0.3 e at most, in perchlorates, where our DFT code's match a calculation with all the electrons."}, "notes": ["Sites are numbered by element in the order of the structure's list, and are given only where an element's atoms differ by 0.05 e or more.", "A Bader charge is not an oxidation state: in a salt it's usually smaller, and in an alloy it also counts how the atoms share the space.", "Our own script averages the atoms' charges, and gives any maximum of the density on a bond between two like atoms of a non-metal or metalloid to those atoms.", "Electrons between the atoms, as in an electride, count as an atom's unless the density has a maximum there."], "structure": {"cell": {"a": 4.008, "b": 14.889, "c": 6.552}, "sites": [["Lu", "4c", 0, 0.378, 0.25], ["Ni", "4c", 0, 0.7249, 0.25], ["Ga", "4a", 0, 0, 0], ["Ga", "4c", 0, 0.5687, 0.25], ["Ga", "8f", 0, 0.1843, 0.0513]], "relaxed_in": "r²SCAN", "starting_structure": "a calculated one from the Materials Project"}, "values": {"mean_charges_e": {"Lu": 1.59, "Ni": -0.78, "Ga": -0.2}, "charges_of_unlike_sites_e": {"Ga1": -0.37, "Ga2": -0.22, "Ga3": -0.11}, "mean_basin_volumes_Å3": {"Lu": 15.0, "Ni": 14.4, "Ga": 17.1}}, "ground_state": {"method": "r²SCAN", "program": "our DFT code", "energy_above_hull_meV_per_atom": 0, "magnetic_order": "none"}, "run_times": {"this_property": ["Our DFT code, r²SCAN single point with Bader charges (12 atoms, 480 k-points): 26 s on 16 vCPUs (AMD EPYC)."]}}